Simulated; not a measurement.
{"formula": "RaSr(O2)2", "space_group": "C2/m", "property": "spin–orbit splittings at the band edges", "method": {"name": "r²SCAN with spin–orbit coupling", "program": "dft", "known_error": "In our tests on 11 semiconductors with no atom heavier than tellurium, r²SCAN's split-off energies were typically 5% under the measured ones (in Carrier and Wei, arXiv:cond-mat/0403409), while its gaps are usually too narrow, and its spin splittings have had only one test against measurement (Sakano et al., arXiv:1205.3005)."}, "notes": ["The bands, and so the gap, were made self-consistent with spin–orbit coupling, with no atom moved.", "The crystal has an inversion, which with time reversal keeps every level twofold, so no band's spins are split.", "Coordinates of k are in the reciprocal axes of the conventional cell.", "The remaining notes are on the crystal's structure and ground state.", "Nearly all the compounds of Ra from which the hull is built are copies of like elements' compounds, so a missing competing phase is likelier than usual.", "The gap in r²SCAN is typically 20 to 30% too narrow, by our tests."], "structure": {"cell": {"a": 6.483, "b": 5.287, "c": 5.933, "beta": 92.58}, "sites": [["Ra", "2a", 0, 0, 0], ["Sr", "2d", 0, 0.5, 0.5], ["O", "4i", 0.114, 0, 0.4996], ["O", "4i", 0.4276, 0, 0.0927]], "relaxed_in": "r²SCAN", "starting_structure": "a guess, made by putting other elements into another crystal's structure, with its cell estimated from like compounds, by learned potentials and a fit to DFT's volumes"}, "values": {"r²SCAN_gap_without_the_coupling_eV": 3.12, "r²SCAN_gap_with_the_coupling_eV": 3.12, "valence_top_at": "zone-boundary point k = (1, 0, −0.5)", "conduction_bottom_at": "zone-boundary point k = (0.5, 0.5, −0.5)", "valence_spin_splitting_meV": 0, "valence_spin_splitting_coefficient_α_eV_Å": 0, "conduction_spin_splitting_meV": 0, "conduction_spin_splitting_coefficient_α_eV_Å": 0}, "ground_state": {"method": "r²SCAN", "program": "dft", "energy_above_hull_meV_per_atom": 59, "magnetic_order": "none"}, "notes_on_the_results": {"notes": ["Without the coupling, neither edge is a threefold level that lies clear of the other bands, so no split-off energy is given."]}, "run_times": {"this_property": ["r²SCAN+SOC single point with band energies (6 atoms, 100 k-points, with a search for the band edges over many further k-points): 65 s on 16 vCPUs (Intel Xeon)."]}}